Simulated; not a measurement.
{"step": "Rh(EtCp)(cod)* → Rh(cod)* + (EtCp)*", "covered_by": "CO*, 13 in the cell, or 7.3 a nm²", "abbreviations": {"EtCp": "ethylcyclopentadienyl, C7H9", "cod": "1,5-cyclooctadiene, C8H12"}, "face": "Rh(211)", "about": "Part of a network of reactions for the thermal atomic layer deposition of Rh on itself. The slab was cut from the crystal at rev-vdW-DF2's lattice (a = 3.811 Å), and is 8.4 Å thick, with its lowest 50% of atoms held. It has (111) terraces three atoms wide, between (100) steps. In rev-vdW-DF2's tests of this slab with Cl, CO and an adatom, a finer k-mesh than the energies' moved an energy of adsorption by up to 0.02 eV (1.3%), a wider cell (where the site was the same) by 0.006 eV (0.4%), and more held layers by 0.03 eV (1.7%), where the percentages are of those energies' mean size. The clean slab has no moment in rev-vdW-DF2, but r²SCAN+rVV10 has a magnetic state that is 2 meV an atom lower, which isn't used.", "method": "Plane-wave PAW DFT in our DFT code. rev-vdW-DF2 made the structures and vibrations, from starts that learned potentials proposed, and r²SCAN+rVV10, optB88-vdW and RPBE are single points on those structures. optB88-vdW is close kin to rev-vdW-DF2, so their agreement shows little. RPBE has no dispersion, so it binds large fragments too weakly, to the slab and to each other. A star marks what is adsorbed. Energies are electronic, with no zero-point energy unless they say so. PET-MAD ran with D3 dispersion. The slab is Rh120, with its lowest 60 atoms held, in a cell of 1.78 nm² by 27.5 Å, with a dipole correction. Its k-mesh is 2×2 shifted for structures and 2×2 shifted for energies, which are extrapolated from a Gaussian smearing of 0.2 eV. Each energy had a search for lower electronic states. rev-vdW-DF2's also tested for a magnet, and the other methods have spin only where it found one. In a bond or a structure the slab's atoms are marked (s) and the layer's (l), and z is from the slab's highest atom under the layer alone. Atoms count as bonded within 1.22 times the sum of their covalent radii plus 0.1 Å, and hollows of different stacking aren't told apart. Wavenumbers are with the slab held still, so by the reduced mass the stretch of a bond to one of its atoms is too low, by up to about half where that atom is much the lighter. The layer is held still too, so the stretch of a heavy atom's bond to one of its light atoms can be several times too low. The layer's copies are spectators, and whatever the equation names is added to them. Every structure has that same count, which stay whole on the slab but are arranged anew, and its energy is taken against the layer alone, as its own search arranged it, which needn't be the lowest way. What is added can squeeze the spectators into the rest of a small cell, which can cost more than on a wide face at this coverage. Only a metal atom that is added, bare or in a complex, may bond to spectators, and not if one of its ligands is their like. Any other bond to one counts as another species, and so as another step. Whether such a layer would form, or last at a process's temperature, isn't tested here. Each reactant and product is at its lowest found, in a cell of its own with the whole layer. But Rh(EtCp)(cod)* was sought by landing the free molecule, so a lower form may lie behind a barrier. A path may pass through such a form, and the values still count from the given one.", "the_layer_alone_in_rev-vdW-DF2": {"copies_by_their_bonds": {"C to 2 Rh": 9, "C to 3 Rh": 4}}, "search": "The learned potential PET-MAD began 32 scans, tried tops in 112 further arrangements of the spectators, and refined the lowest. A further search put DFT's top on the clean face among the spectators. DFT tried only the lowest few paths, and a lower one may exist. Moves between sites, of the spectators too, are taken to be faster than the step.", "known_errors": ["Against 15 barriers of small molecules on Ru, Rh, Ir and NiAl, derived from measurements (three are those of functionals that match molecular beams, one of them RPBE), the mean absolute error was 0.41 eV (46% of the mean size) in rev-vdW-DF2, 0.50 (55%) in r²SCAN+rVV10, 0.35 (39%) in optB88-vdW and 0.16 (18%) in RPBE. On average rev-vdW-DF2 put the 7 from the gas 0.56 eV (77%) too low, the 5 splittings on the surface 0.29 eV (31%) too low and the 3 recombinations 0.28 eV (22%) too high. In rev-vdW-DF2, 29 differences between them of over 0.2 eV (0.87 on average) were 58% off, and 86% had the right sign. So rev-vdW-DF2 missed our pass mark (0.2 eV and 25%, with differences under 50% off and 85% right in sign). RPBE met it. Trends between faces are barely tested. No measured case had a halogen, a precursor or a large ligand, or was on Mo or a silicide.", "In all 26 whole reactions that were checked against tabulated enthalpies (of metal halides, carbonyls and RuO₄), all four methods put the way from the gaseous precursor to the film too far uphill, by a mean 1.6 to 1.9 eV a molecule (47% to 57% of the mean size). Their spread doesn't show this error, and how it's shared among the steps is unknown.", "That check is of clean faces. Among spectators only two values were checked, water's binding among O on Ru and CO's barrier to burning among O on Rh (with 0.44 of a layer, against the measured 0.5), and the mean absolute error was 0.18 eV (20% of the mean size) in rev-vdW-DF2, 0.33 (37%) in r²SCAN+rVV10, 0.18 (21%) in optB88-vdW and 0.27 (30%) in RPBE. These are too few for a pass.", "A lower arrangement may exist. A fragment that is no step's reactant has seldom had such a start.", "Of 161 random states and tops on covered faces, a search twice as long from another seed found one lower by over 0.1 eV for 29 (18%), by 1.12 eV at most, and only a higher one for 25. It found one for 1 of the 2 that had none.", "In 14 random cases with no spin in the narrower cells, VASP's r²SCAN+rVV10 gave the saddles' heights over their two ends within 0.008 eV of this program's on average (1.0% of their mean size), and 0.04 eV at worst."], "outcome": "The top is a saddle that was converged on DFT's forces, with a negative curvature along its mode. DFT relaxations from its two sides gave the structures before and after it. Those could stop at 0.05 eV/Å, so either may be a shelf and no true minimum.", "top_above_the_reactants_eV": {"covered": {"rev-vdW-DF2": 0.68, "r²SCAN+rVV10": 0.75, "optB88-vdW": 0.68, "RPBE": 0.76, "range": "0.08 eV, 11% of their mean size (0.07 eV without RPBE)"}, "clean": {"rev-vdW-DF2": 0.45, "r²SCAN+rVV10": 0.51, "optB88-vdW": 0.47, "RPBE": 0.39}}, "top_above_the_free_molecule_eV": {"covered": {"rev-vdW-DF2": -1.37, "r²SCAN+rVV10": -1.99, "optB88-vdW": -1.41, "RPBE": 3.2, "range": "5.19 eV, 260% of their mean size (0.62 eV without RPBE)", "signs": "differ, but only by RPBE's"}, "clean": {"rev-vdW-DF2": -2.79, "r²SCAN+rVV10": -3.38, "optB88-vdW": -2.7, "RPBE": 0.7}}, "rise_of_the_top_from_the_clean_face_eV": {"rev-vdW-DF2": 1.42, "r²SCAN+rVV10": 1.39, "optB88-vdW": 1.28, "RPBE": 2.5, "range": "1.22 eV, 74% of their mean size (0.14 eV without RPBE)", "signs": "agree"}, "entrance": "PET-MAD pressed the molecule through the layer onto the slab and lifted it off in several ways, and DFT relaxed only the highest point of the lowest one or two, with the height of its centre held and springs that keep its bonds from stretching far, which can raise it. A point whose layer then moved by over 0.8 Å is passed over, so the easiest way in may be lower. It lay 5.0 Å from the slab, and at -0.70 eV against the free molecule in rev-vdW-DF2. So no clear barrier over the gas was seen, but the potential may hide one further in. The layer moved by up to 0.4 Å in that relaxation, so a point further in may lie higher.", "rates": {"about": "By transition-state theory, at kT/h over the highest in free energy of the top and the two sides, with no tunnelling, diffusion or count of equivalent paths. Where two fragments meet, a constant is per site, and is to be multiplied by both coverages. The adsorbate's atoms vibrate harmonically on a rigid slab, with imaginary modes and those under 50 cm⁻¹ raised to that, which understates the entropy of what is loosely bound. They leave out the layer's own vibrations and the entropy of its arrangements. The products apart have no energy here, so no rise to them is counted.", "°C": [200, 300, 400], "forward": {"rev-vdW-DF2_zero_point_change_to_the_top_eV": -0.06, "rev-vdW-DF2_prefactor_over_the_top_at_300_°C_per_s": "5.2e+12", "log10_rate_constant_per_s": {"rev-vdW-DF2": [6.0, 7.2, 8.1], "r²SCAN+rVV10": [5.3, 6.7, 7.6], "optB88-vdW": [6.0, 7.2, 8.1], "RPBE": [5.2, 6.5, 7.5], "range": [0.8, 0.7, 0.6], "range_without_RPBE": [0.7, 0.5, 0.5]}}, "from_the_gas": {"about": "Of an ideal gas that is trapped at every collision, and then either leaves or takes this step, on 15 sites a nm². It assumes a free way to where the path begins, which may be a ready hole in the layer, so the real chance may be orders of magnitude lower.", "collisions_per_site_and_s_at_10_Pa": [4600.0, 4200.0, 3900.0], "log10_chance_per_collision_if_the_way_in_is_free": {"rev-vdW-DF2": [0.0, 0.0, 0.0], "r²SCAN+rVV10": [0.0, 0.0, 0.0], "optB88-vdW": [0.0, 0.0, 0.0], "RPBE": [-41.4, -35.3, -30.9], "range": [41.4, 35.3, 30.9], "range_without_RPBE": [0.0, 0.0, 0.0]}}}, "in_rev-vdW-DF2": {"apart": {"Rh(EtCp)(cod)*": "Rh to 3 Rh; C to 1 Rh (×4)"}, "along_the_path": {"before": {"eV_against_the_top_on_the_structures_mesh": -0.51, "parting_Rh1–C16_Å": 2.22, "bonded": "Rh to 3 Rh; C to 1 Rh (×3)"}, "top": {"eV_against_the_top_on_the_structures_mesh": 0.0, "parting_Rh1–C16_Å": 2.84, "bonded": "Rh to 3 Rh; C to 1 Rh (×4); H to 1 Rh"}, "after": {"eV_against_the_top_on_the_structures_mesh": -0.11, "parting_Rh1–C16_Å": 3.39, "bonded": "Rh to 4 Rh; C to 1 Rh (×5); H to 1 Rh"}}, "at_the_top": {"bonds_to_the_slab_Å": {"Rh1–Rh(s)": [2.65, 2.71, 2.9], "C9–Rh(s)": [2.2], "C10–Rh(s)": [2.23], "C12–Rh(s)": [2.25], "C14–Rh(s)": [2.14], "H33–Rh(s)": [1.92]}, "own_bonds_Å": {"C2–C6": 1.54, "C6–C9": 1.5, "C9–C10": 1.45, "C10–C12": 1.47, "C12–C14": 1.43, "C9–C16": 1.44, "C14–C16": 1.45, "Rh1–C18": 2.19, "Rh1–C20": 2.18, "C18–C20": 1.41, "C20–C22": 1.51, "C22–C25": 1.55, "Rh1–C28": 2.21, "C25–C28": 1.52, "Rh1–C30": 2.16, "C28–C30": 1.4, "C30–C32": 1.5, "C18–C35": 1.51, "C32–C35": 1.52}, "bader_charge_e": 0.68, "bader_charges_e": {"Rh1": 0.29, "C2": 0.03, "C6": 0.07, "C9": -0.06, "C10": -0.1, "C12": -0.09, "C14": -0.07, "C16": -0.08, "C18": -0.07, "C20": -0.08, "C22": 0.04, "C25": 0.04, "C28": -0.09, "C30": -0.07, "C32": 0.04, "C35": 0.05}, "work_function_eV": {"the_layer_alone": 6.81, "with_it": 5.47}, "wavenumbers_cm-1": "61i 61 66 82 89 91 103 113 118 150 168 195 210 213 224 232 251 268 297 314 325 351 401 406 430 446 482 530 557 578 628 654 679 728 755 759 764 782 792 798 820 836 846 860 870 883 921 921 946 956 959 968 972 993 1007 1019 1024 1040 1045 1060 1096 1155 1158 1164 1187 1192 1211 1215 1237 1263 1273 1275 1291 1293 1299 1318 1326 1333 1359 1360 1368 1404 1422 1435 1439 1441 1449 1463 1465 1475 2615 2915 2938 2941 2956 2967 2975 2995 2997 3007 3019 3025 3037 3044 3081 3090 3100 3100 3106 3121 3198", "to_the_nearest_spectators_Å": ["H7–O(l) 2.07", "H21–O(l) 2.21", "H36–O(l) 2.37"], "structure_Å": "Rh1 0.00 0.00 1.47; C2 4.32 1.99 3.97; H3 4.29 2.87 4.63; H4 4.24 1.08 4.58; H5 5.31 1.98 3.48; C6 3.19 2.08 2.94; H7 3.29 3.00 2.36; H8 2.23 2.13 3.46; C9 3.23 0.87 2.04; C10 4.33 0.54 1.17; H11 5.14 1.24 0.98; C12 4.56 -0.91 1.23; H13 5.55 -1.35 1.13; C14 3.51 -1.47 2.04; H15 3.62 -2.38 2.63; C16 2.64 -0.38 2.44; H17 1.95 -0.46 3.27; C18 -1.44 1.30 2.48; H19 -1.71 2.05 1.73; C20 -0.19 1.42 3.11; H21 0.42 2.28 2.84; C22 0.09 0.80 4.46; H23 1.15 0.97 4.72; H24 -0.49 1.34 5.23; C25 -0.22 -0.72 4.52; H26 0.53 -1.21 5.17; H27 -1.19 -0.90 5.00; C28 -0.20 -1.40 3.17; H29 0.57 -2.16 3.01; C30 -1.31 -1.49 2.31; H31 -1.32 -2.32 1.59; C32 -2.64 -0.88 2.61; H33 -3.18 -0.83 1.62; H34 -3.28 -1.55 3.22; C35 -2.58 0.55 3.13; H36 -3.53 1.05 2.94; H37 -2.46 0.56 4.23; Rh(s) -0.01 1.45 -0.83; Rh(s) 0.52 -1.15 -0.87; Rh(s) 2.42 0.64 0.01; Rh(s) 2.98 -2.00 0.04; Rh(s) -4.09 -0.72 -0.07; O(l) 4.98 3.74 1.42; O(l) 1.11 4.36 2.58; O(l) -4.46 3.21 2.60"}}, "notes": ["In RPBE the reactant lies above the free molecule at this structure, so barriers and rates from that state mean little there."], "doubts": ["Some of these results are doubtful; see the notes after them."], "notes_on_the_results": {"doubts": ["Rh(EtCp)(cod)* on the clean face has a ring that lies on the slab, and holds its Rh by only one carbon, so it's well on the way to splitting.", "In rev-vdW-DF2 1 of 5 starts of Rh(EtCp)(cod)* on the clean face didn't stay as they were. The lowest of those became Rh(cod)* + (EtCp)*, 1.08 eV below the given state, which may be short-lived."]}, "run_times": ["a search for a fragment's layers with the learned potential PET-MAD (192 atoms): 8,826 s on 16 vCPUs (AMD EPYC).", "anneals by molecular dynamics, and relaxations with a learned potential, and not DFT (146 atoms): 90 s on one shared H100.", "relaxations with a learned potential, and not DFT (146 atoms): 2 s on one shared H100.", "rev-vdW-DF2 relaxation of a slab in our DFT code, 4 runs (146 atoms): 480 to 1,630 s each on 16 vCPUs (AMD EPYC, Intel Xeon).", "rev-vdW-DF2 single point on a slab in our DFT code, with a search for lower electronic states, 4 runs (146 to 183 atoms): 110 to 631 s each on 16 vCPUs (AMD EPYC).", "a search for a fragment's poses with the learned potential PET-MAD (157 atoms): 3,440 s on 16 vCPUs (AMD EPYC).", "a search for a step's saddles with the learned potential PET-MAD, 3 runs (157 to 183 atoms): 2,166 to 6,511 s each on 16 vCPUs (AMD EPYC, Intel Xeon).", "a search for a fragment's poses among spectators with the learned potential PET-MAD (183 atoms): 2,257 s on 16 vCPUs (AMD EPYC).", "rev-vdW-DF2 search for a saddle and its ends in our DFT code, with the learned potential PET-MAD choosing the steps, 3 runs (183 atoms): 1,363 to 4,764 s each on 16 vCPUs (AMD EPYC, Intel Xeon).", "r²SCAN+rVV10 single point on a slab in our DFT code, with a search for lower electronic states, 2 runs (146 to 183 atoms): 307 to 750 s each on 16 vCPUs (AMD EPYC, Intel Xeon).", "optB88-vdW single point on a slab in our DFT code, with a search for lower electronic states, 2 runs (146 to 183 atoms): 101 to 131 s each on 16 vCPUs (AMD EPYC).", "RPBE single point on a slab in our DFT code, with a search for lower electronic states, 2 runs (146 to 183 atoms): 97 to 243 s each on 16 vCPUs (AMD EPYC, Intel Xeon).", "rev-vdW-DF2 force constants of an adsorbate by finite differences in our DFT code, 7 runs (183 atoms): 2,241 to 4,999 s each on 16 vCPUs (AMD EPYC, Intel Xeon)."]}